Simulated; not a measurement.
{"formula": "SiAs", "space_group": "Cmc2_1", "property": "band gap", "method": {"name": "HSE06, without phonons or spin–orbit coupling, but for the values that name the coupling", "program": "dft", "known_error": "In our tests on 150 semiconductors to which it gave 1 to 4 eV, HSE06 missed the measured gap by 0.3 eV on average, and was up to about 1 eV too narrow in ionic ones."}, "notes": ["HSE06's band edges were sought on its k-mesh, at points where the ground state's bands lie at or near their edges, and where its own levels pointed to a narrower gap. So a place that symmetry doesn't fix is usually taken from those bands, and is only rough.", "Coordinates of k are in the reciprocal axes of the conventional cell."], "structure": {"cell": {"a": 3.664, "b": 21.223, "c": 14.201}, "sites": [["Si", "4a", 0, 0.0619, 0], ["Si", "4a", 0, 0.1684, 0.0415], ["Si", "4a", 0, 0.2037, 0.6096], ["Si", "4a", 0, 0.2062, 0.4454], ["Si", "4a", 0, 0.434, 0.9318], ["Si", "4a", 0, 0.4365, 0.0961], ["As", "4a", 0, 0.0011, 0.1432], ["As", "4a", 0, 0.1134, 0.3521], ["As", "4a", 0, 0.2293, 0.8984], ["As", "4a", 0, 0.3129, 0.6458], ["As", "4a", 0, 0.3437, 0.1893], ["As", "4a", 0, 0.4569, 0.3956]], "relaxed_in": "r²SCAN+rVV10", "starting_structure": "a guess, made by putting other elements into another crystal's structure, and relaxing or resizing it with learned potentials"}, "values": {"band_gap_eV": 1.86, "gap_type": "indirect", "valence_top_at": "near k = (0.05, 0, 0)", "conduction_bottom_at": "near k = (0.33, 1, 0)", "least_direct_gap_eV": 1.96, "least_direct_gap_at": "Γ", "band_gap_with_spin_orbit_eV": 1.85}, "measured": ["Measured on SiAs (C2/m): band gap 1.45 eV (powder, diffuse reflectance)."], "ground_state": {"method": "r²SCAN+rVV10", "program": "dft", "energy_above_hull_meV_per_atom": 0, "band_gap_eV": 1.48, "magnetic_order": "none"}, "notes_on_the_results": {"notes": ["The gap with spin–orbit coupling is HSE06's, less the 0.01 eV that the coupling takes from the gap in r²SCAN on this structure."]}, "run_times": {"this_property": ["HSE06 single point with band energies (24 atoms, 20 k-points, bands at 5 k-points): 37 s on 32 vCPUs (AMD EPYC).", "r²SCAN single point (24 atoms, 20 k-points): 19 s on 4 vCPUs (AMD EPYC).", "r²SCAN single point (24 atoms, 80 k-points): 12 s on 16 vCPUs (AMD EPYC).", "r²SCAN single point with band energies, 3 runs (24 atoms, 20 k-points): from 13 s (bands at 14 k-points) to 32 s (bands at 67 k-points) on 16 vCPUs (AMD EPYC), summing to 63 s.", "r²SCAN+SOC single point with band energies (24 atoms, 20 k-points, with a search for the band edges over many further k-points): 2.6 min on 16 vCPUs (AMD EPYC).", "Together these used 82 vCPU-minutes.", "Of these, the runs added for a study of the band edges with spin–orbit coupling (methods run: r²SCAN, r²SCAN+SOC) used 63 vCPU-minutes.", "A calculation may also rest on runs that weren't added for it."]}}